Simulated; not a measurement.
{"formula": "La10Sn4O3", "space_group": "I4/mmm", "property": "plasma frequency and Fermi velocity", "method": {"name": "r²SCAN", "program": "The DFT code and BoltzTraP2 26.3.1", "known_error": "In our tests on 28 metals, its plasma frequencies missed the measured ones by 13% in the median and were mostly too high, most of all in the magnets Fe and FeSn, at 1.7 and 2.6 times the measured."}, "notes": ["BoltzTraP2 interpolated the bands from 2436 irreducible k-points. The sums over the Fermi surface are at 300 K, without spin–orbit coupling. The plasma frequency is Drude's, unscreened. All electrons are taken to have one mean free path λ, which isn't calculated. Correlations that make electrons heavier are left out."], "values": {"plasma_frequency_eV": 3.1, "rms_fermi_velocity_1e5_m_per_s": 3.41, "resistivity_times_mean_free_path_1e-16_ohm_m2": 18.6, "lowest_plasma_frequency_eV": 1.82, "highest_plasma_frequency_eV": 3.58, "resistivity_times_mean_free_path_along_best_axis_1e-16_ohm_m2": 14.2, "resistivity_times_mean_free_path_along_worst_axis_1e-16_ohm_m2": 48.4}, "structure": {"cell": {"a": 5.006, "c": 37.282}, "sites": [["La", "4c", 0, 0.5, 0], ["La", "4e", 0, 0, 0.0682], ["La", "4e", 0, 0, 0.2125], ["La", "8g", 0, 0.5, 0.1358], ["Sn", "4e", 0, 0, 0.301], ["Sn", "4e", 0, 0, 0.4317], ["O", "2a", 0, 0, 0], ["O", "4e", 0, 0, 0.1389]], "relaxed_in": "r²SCAN", "starting_structure": "a calculated one from the Alexandria database"}, "ground_state": {"method": "r²SCAN", "program": "dft", "energy_above_hull_meV_per_atom": 23, "magnetic_order": "none"}, "notes_on_the_results": {"notes": ["The plasma frequency is 3.58 eV in the ab plane and 1.82 along c, with a root mean square of 3.10.", "The resistivity times λ is 14.2 × 10⁻¹⁶ Ω m² in the ab plane and 48.4 along c, with a harmonic mean of 18.6."]}, "run_times": {"this_property": ["r²SCAN single point with band energies, 15 runs (17 atoms, 128 k-points): from 18 s (bands at 30 k-points) to 89 s (bands at 609 k-points) on 16 vCPUs (AMD EPYC), summing to 16 min.", "BoltzTraP2, band interpolation and Boltzmann transport, 6 runs (17 atoms, 13 bands): from 3 s (30 irreducible k-points) to 47 s (2,436 irreducible k-points) on 4 vCPUs (AMD EPYC), summing to 68 s.", "Together these used 4.2 vCPU-hours."]}}